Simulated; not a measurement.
{"series": "on bare Si(100), with buckled dimers (p(2×2)): M(C₅H₅)₂ dissociates at its bond to Cp", "what_changes": "the central atom M", "about": "These values are gathered from the members' own records, and the series may have further members that aren't given here. A pair of members is compared in the methods that have both. The methods disagree on it if two put it in opposite orders, each by more than any stated margin, and it's otherwise too close to tell if one is within that margin. Signs are counted likewise. A percentage is null where the mean size is within the margin. Agreement between methods doesn't show that they're right.", "quantities": [{"quantity": "the adsorption energy, in eV", "methods_and_checks": ["Plane-wave PAW DFT on slabs in the DFT code, with no zero-point terms. A learned potential proposed the structures, r²SCAN+rVV10 converged them, and any other method is a single point on those. This sort of step missed our check against measurements. Against 2 measured activation energies of water's and methanol's sticking on Si(001), with zero-point terms added, r²SCAN+rVV10 was off by 0.45 eV on average (123% of their mean size), and too low in each. On the same structures the error was 0.27 eV (74%) in HSE06-D3(BJ), 0.33 eV (92%) in rev-vdW-DF2, 0.15 eV (40%) in RPBE. An apparent activation energy of sticking is only a rough measure of the saddle's energy from the gas. No precursor was checked. RPBE has no dispersion term, so can put a state that dispersion binds, as it does a large adsorbed molecule, far too high. The methods' agreement is therefore also counted without it."], "members": [{"member": "Co", "note": "Its own record lists a doubt. One of its states has partly filled levels, and so no true spin state.", "r²SCAN+rVV10": -2.32, "HSE06-D3(BJ)": -2.31, "rev-vdW-DF2": -2.15, "RPBE": -0.9}, {"member": "Mg", "note": "Its own record lists a doubt. Its barrier is out of a deeper well, in which a bond has already changed.", "r²SCAN+rVV10": -1.11, "HSE06-D3(BJ)": -1.27, "rev-vdW-DF2": -1.01, "RPBE": 0.08}], "agreement": {"margin": 0.03, "all methods but RPBE": {"on_each_member's_sign": {"agree": 2, "disagree": 0}, "on_each_pair's_order": {"agree": 1, "disagree": 0}}, "all methods": {"on_each_member's_sign": {"agree": 1, "disagree": 1}, "on_each_pair's_order": {"agree": 1, "disagree": 0}}, "HSE06-D3(BJ) against r²SCAN+rVV10": {"on_each_member's_sign": {"agree": 2, "disagree": 0}, "on_each_pair's_order": {"agree": 1, "disagree": 0}, "mean_difference": -0.075, "mean_absolute_difference_as_percent_of_the_mean_size": 5.0, "mean_absolute_difference_in_changes_between_members_as_percent_of_their_mean_size": 14.0}, "rev-vdW-DF2 against r²SCAN+rVV10": {"on_each_member's_sign": {"agree": 2, "disagree": 0}, "on_each_pair's_order": {"agree": 1, "disagree": 0}, "mean_difference": 0.135, "mean_absolute_difference_as_percent_of_the_mean_size": 7.9, "mean_absolute_difference_in_changes_between_members_as_percent_of_their_mean_size": 5.8}, "RPBE against r²SCAN+rVV10": {"on_each_member's_sign": {"agree": 1, "disagree": 1}, "on_each_pair's_order": {"agree": 1, "disagree": 0}, "mean_difference": 1.31, "mean_absolute_difference_as_percent_of_the_mean_size": 76.1, "mean_absolute_difference_in_changes_between_members_as_percent_of_their_mean_size": 19.0}}}, {"quantity": "the reaction energy, in eV", "methods_and_checks": ["Plane-wave PAW DFT on slabs in the DFT code, with no zero-point terms. A learned potential proposed the structures, r²SCAN+rVV10 converged them, and any other method is a single point on those. This sort of step missed our check against measurements. Against 2 measured activation energies of water's and methanol's sticking on Si(001), with zero-point terms added, r²SCAN+rVV10 was off by 0.45 eV on average (123% of their mean size), and too low in each. On the same structures the error was 0.27 eV (74%) in HSE06-D3(BJ), 0.33 eV (92%) in rev-vdW-DF2, 0.15 eV (40%) in RPBE. An apparent activation energy of sticking is only a rough measure of the saddle's energy from the gas. No precursor was checked. RPBE has no dispersion term, so can put a state that dispersion binds, as it does a large adsorbed molecule, far too high. The methods' agreement is therefore also counted without it."], "members": [{"member": "Co", "note": "Its own record lists a doubt. One of its states has partly filled levels, and so no true spin state.", "r²SCAN+rVV10": -3.02, "HSE06-D3(BJ)": -2.66, "rev-vdW-DF2": -2.95, "RPBE": -1.42}, {"member": "Mg", "note": "Its own record lists a doubt. Its barrier is out of a deeper well, in which a bond has already changed.", "r²SCAN+rVV10": -2.14, "HSE06-D3(BJ)": -2.3, "rev-vdW-DF2": -2.01, "RPBE": -0.69}], "agreement": {"margin": 0.03, "all methods but RPBE": {"on_each_member's_sign": {"agree": 2, "disagree": 0}, "on_each_pair's_order": {"agree": 1, "disagree": 0}}, "all methods": {"on_each_member's_sign": {"agree": 2, "disagree": 0}, "on_each_pair's_order": {"agree": 1, "disagree": 0}}, "HSE06-D3(BJ) against r²SCAN+rVV10": {"on_each_member's_sign": {"agree": 2, "disagree": 0}, "on_each_pair's_order": {"agree": 1, "disagree": 0}, "mean_difference": 0.1, "mean_absolute_difference_as_percent_of_the_mean_size": 10.1, "mean_absolute_difference_in_changes_between_members_as_percent_of_their_mean_size": 59.1}, "rev-vdW-DF2 against r²SCAN+rVV10": {"on_each_member's_sign": {"agree": 2, "disagree": 0}, "on_each_pair's_order": {"agree": 1, "disagree": 0}, "mean_difference": 0.1, "mean_absolute_difference_as_percent_of_the_mean_size": 3.9, "mean_absolute_difference_in_changes_between_members_as_percent_of_their_mean_size": 6.8}, "RPBE against r²SCAN+rVV10": {"on_each_member's_sign": {"agree": 2, "disagree": 0}, "on_each_pair's_order": {"agree": 1, "disagree": 0}, "mean_difference": 1.53, "mean_absolute_difference_as_percent_of_the_mean_size": 59.1, "mean_absolute_difference_in_changes_between_members_as_percent_of_their_mean_size": 17.0}}}]}